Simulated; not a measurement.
{"formula": "BaPt3Ga2", "space_group": "P6/mmm", "property": "relaxed structure and formation energy", "method": {"name": "r²SCAN", "program": "our DFT code", "known_error": "On alloys and other crystals with few anions or none in our tests, it missed measured formation enthalpies by 0.05 eV per atom and volumes by 1.5% on average. Its competing phases and elements may have used any of our builds. Put on one zero, their energies agreed within 0.13 meV per atom in nine of ten, but about one magnetic run in fifty ended in another state."}, "notes": ["A learned potential took the relaxation's first steps, and DFT finished it. No distortion of lower symmetry was looked for, except any that an order of spins or orbitals brings, so the crystal may be unstable against one.", "The values with spin–orbit coupling rest on a further run, with no atom moved. All the others leave it out. In our tests on six compounds, our DFT code and VASP differed by 0.01 eV per atom on average in the coupling's effect on the formation energy.", "The hull is built from a list of measured and predicted phases of these elements, in the same method. Most of those were relaxed by a learned potential and then loosely by DFT, which in a few left the potential's cell as it was.", "In our tests the cohesive energies of 22 transition metals missed by 0.4 eV per atom on average, and a compound carries its elements' errors in proportion.", "The states at the Fermi level are averaged over about 0.1 eV.", "The formation energy is relative to bcc Ba, fcc Pt and α-Ga.", "Our list of phases has no other structure of this formula, so none was compared."], "values": {"formation_energy_eV_per_atom": -0.895, "energy_above_hull_meV_per_atom": 0, "cohesive_energy_eV_per_atom": 5.02, "band_gap_eV": 0.0, "states_at_fermi_level_per_eV_per_atom": 0.27, "unenhanced_sommerfeld_coefficient_mJ_per_K2_per_mol_of_atoms": 0.65, "density_g_per_cm3": 12.47, "volume_Å3_per_atom": 19.13, "magnetic_order": "none", "formation_energy_with_spin_orbit_eV_per_atom": -0.861, "band_gap_with_spin_orbit_eV": 0.0, "states_at_fermi_level_with_spin_orbit_per_eV_per_atom": 0.28, "dimensions_of_bonding": 3, "is_polar": false, "nearest_neighbours_Å": {"Pt–Ga": 2.59, "Ba–Ga": 3.34}, "neighbours": {"Ba": "6 Ga at 3.34 Å, 12 Pt at 3.51 Å and 2 Ba at 3.96 Å", "Pt": "4 Ga at 2.59 Å, 4 Pt at 2.89 Å and 4 Ba at 3.51 Å", "Ga": "6 Pt at 2.59 Å, 3 Ba at 3.34 Å and 3 Ga at 3.34 Å"}, "lowest_mixture_of_other_formulas": [{"formula": "BaPt2Ga2", "space_group": "P2_1/c", "share_of_atoms": 0.476, "formation_energy_eV_per_atom": -0.92, "structure_is_from": "the Materials Project"}, {"formula": "Ba3Pt11Ga4", "space_group": "C2/m", "share_of_atoms": 0.429, "formation_energy_eV_per_atom": -0.824, "structure_is_from": "our own calculations"}, {"formula": "PtGa", "space_group": "P6_3/mmc", "share_of_atoms": 0.095, "formation_energy_eV_per_atom": -0.708, "structure_is_from": "Alexandria"}], "energy_above_that_mixture_meV_per_atom": -37}, "structure": {"cell": {"a": 5.785, "c": 3.96}, "sites": [["Ba", "1a", 0, 0, 0], ["Pt", "3g", 0.5, 0, 0.5], ["Ga", "2c", "1/3", "2/3", 0]], "relaxed_in": "r²SCAN", "before_relaxation": {"source": "a calculated one from the Open Quantum Materials Database", "space_group": "P6/mmm", "cell": {"a": 5.835, "c": 3.998}, "sites": [["Ba", "1a", 0, 0, 0], ["Pt", "3g", 0.5, 0, 0.5], ["Ga", "2c", "1/3", "2/3", 0]]}}, "notes_on_the_results": {"notes": ["The relaxed crystal is itself among the listed phases, one from OQMD.", "No lower state came from starting with parallel spins."]}, "run_times": {"relaxation_and_ground_state": ["The learned potential PET-MAD, first guess at the structure, which DFT may not use (6 atoms): 10 s on 4 vCPUs (Intel Xeon).", "Our DFT code, r²SCAN single point, 5 runs (6 atoms): from 7 s (324 k-points, light settings) to 14 s (1,053 k-points) on 4 vCPUs (AMD EPYC), summing to 48 s.", "Our DFT code, r²SCAN relaxation (6 atoms, 490 k-points, 5 steps): 14 s on 4 vCPUs (AMD EPYC).", "Our DFT code, r²SCAN relaxation (6 atoms, 1,053 k-points, 4 steps): 9 s on 16 vCPUs (AMD EPYC).", "Our DFT code, r²SCAN single point with band energies (6 atoms, 490 k-points, bands at 185 k-points): 14 s on 4 vCPUs (AMD EPYC).", "Our DFT code, r²SCAN single point with density of states (6 atoms, 200 k-points, 1,600-point k-mesh for the density of states): 12 s on 4 vCPUs (AMD EPYC).", "Our DFT code, r²SCAN+SOC single point with density of states (6 atoms, 200 k-points, 1,600-point k-mesh for the density of states): 15 s on 16 vCPUs (AMD EPYC).", "Together these used 13 vCPU-minutes."]}}